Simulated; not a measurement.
{"formula": "BiAl(BO3)2", "space_group": "C2", "property": "lattice thermal conductivity", "of": {"temperature_K": 600}, "method": {"name": "the phonons' Boltzmann equation with three-phonon, four-phonon and isotope scattering, and wave-like tunnelling between branches, on forces from r²SCAN", "program": "The DFT code, phono3py 4.13 and FourPhonon 1.3, with our own scripts for the force constants", "known_error": "In our tests near 300 K, some in PBEsol, crystals that were too anharmonic for this method or had imaginary modes came out at 0.3 to 4 times the measured value."}, "notes": ["The crystal is taken as perfectly ordered, and any mixing of its elements on one kind of site, as in a solid solution, would usually lower the conductivity, and greatly if their masses differ widely.", "An element's sites are numbered in the order in which the structure lists them.", "Wavevectors q are in the reciprocal axes of the conventional cell.", "The vibrations are calculated without spin–orbit coupling, which can shift them with such heavy atoms.", "The remaining notes are on the crystal's structure and ground state.", "With spin–orbit coupling a gap in r²SCAN is usually too narrow, so it needn't be nearer the real one than the gap without."], "caution": "Some of these results are doubtful; see the notes after them.", "values": {"conductivity_W_per_m_K": null}, "structure": {"cell": {"a": 7.521, "b": 5.416, "c": 6.883, "beta": 105.89}, "sites": [["Bi", "2a", 0, 0, 0], ["Al", "2b", 0, 0.7325, 0.5], ["B", "4c", 0.2474, 0.5785, 0.2807], ["O", "4c", 0.1011, 0.9245, 0.7102], ["O", "4c", 0.1571, 0.5525, 0.4228], ["O", "4c", 0.2059, 0.7332, 0.1169]], "relaxed_in": "r²SCAN", "starting_structure": "a calculated one, made by putting other elements into a structure from the Materials Project or the Crystallography Open Database and relaxing it with the learned potential PET-OMat"}, "ground_state": {"method": "r²SCAN", "program": "dft", "energy_above_hull_meV_per_atom": 26, "magnetic_order": "none"}, "notes_on_the_results": {"notes": ["The conductivity isn't settled, since the calculation gives its phonons a mean width of 13.0% of their frequencies, which is too wide for the method, whose limit is 8%. That width may be the method's error, since the crystal has stiff bonds, with phonons up to 1484 cm⁻¹, and where such bonds swing, as in a molecular ion, this method can overstate four-phonon scattering. Without four-phonon scattering, whose calculated rates are unsure once they are so high, the mean width would be 4.1%. The fitted force constants give no imaginary phonon.", "The solution itself came to 1.17 W/(m K), as a mean over directions. That and the figures below may be far off, and count as no values. In our tests, crystals that were too anharmonic mostly came out at 0.4 to 0.9 times their measured conductivities, but CuI at 4 times. The force constants were fitted to the forces in 142 randomly displaced supercells, with Born charges found by perturbation theory with r²SCAN.", "By direction, the solution came to 1.65 W/(m K) along a, 0.78 along b and 1.38 along c, and its principal values are 0.78, 0.82 and 1.92. The lowest lies along b.", "The heat capacity is 2.56 MJ/(m³ K). In displacements as large as classical thermal motion's, the cubic forces are 20% of the harmonic ones. The strongest bonds set that figure, which says little of a loosely held atom. Over all the modes, most of which carry little heat, the phonons' widths are on average 13.0% of their frequencies, and would be 4.1% without four-phonon scattering. Four-phonon collisions make 50% of the scattering of those that carry the heat.", "Half of the heat is carried by phonons below 55 cm⁻¹, and nine tenths below 567, in a spectrum that reaches 1484 and whose widest gap runs from 857 to 1007. Half is carried by free paths of over 3.3 nm, in modes that hold 1.0% of the heat capacity. Half is carried by phonons that are faster than 2.6 km/s, and half by those that live longer than 1.3 ps. These medians follow whichever modes still carry the heat, so more scattering can raise them. Those figures are of the mean over directions. In the worst one, half of the heat is carried by modes that hold 1.4% of the heat capacity, and the carriers' velocities have a median component that way of 1.4 km/s, and their lifetimes a median of 0.75 ps. In the best, those are 0.44%, 2.6 km/s and 1.8 ps.", "By frequency, in steps of 100 cm⁻¹ from zero, the shares of the heat are 68, 4, 7, 2, 2, 9 and 2%, with 4% above 700. By branch, counted from the lowest at each wavevector, the first 6 carry 19, 16, 32, 0, 1 and 1%, and the other 24 together 30%.", "These are the 8 modes with the largest shares of the heat on this mesh of 882 wavevectors, each with its number of equivalent wavevectors, its frequency, speed and lifetime, and their joint share: branch 3 at q = (1/7, 0, 0), ×2, 32 cm⁻¹, 6.3 km/s, 8.9 ps, 6.2%; branch 3 at q = (0, 0, 1/7), ×2, 38 cm⁻¹, 6.6 km/s, 5.2 ps, 4.3%; branch 3 at q = (0, 1/9, 1/7), ×4, 41 cm⁻¹, 6.3 km/s, 2.2 ps, 2.8%; branch 3 at q = (0, 1/9, 0), ×2, 20 cm⁻¹, 2.8 km/s, 12 ps, 1.8%; branch 3 at q = (1/7, 1/9, −1/7), ×4, 63 cm⁻¹, 5.5 km/s, 1.9 ps, 1.8%; branch 3 at q = (1/7, 0, −1/7), ×2, 60 cm⁻¹, 6.2 km/s, 2.5 ps, 1.8%; branch 3 at q = (1/7, 1/9, 0), ×4, 45 cm⁻¹, 4.7 km/s, 2.4 ps, 1.7%; branch 1 at q = (1/7, 1/9, 0), ×4, 10 cm⁻¹, 1.7 km/s, 16 ps, 1.4%. The modes nearest Γ also stand for the longer waves that the mesh misses, so their shares, and those of the lowest frequencies, depend on the mesh. The four-phonon rates are sampled at random, so the lifetime and share of a mode that is scattered mostly that way can be far off.", "It would be 93% higher without four-phonon scattering, the same with one isotope of each element, and the same by relaxation times, which treat every collision as resisting the flow. Tunnelling between modes gives 42% of it, or 0.49 W/(m K), which is left out of the shares of the heat above. Our own correction for the longest sound waves, which phono3py's mesh samples poorly, gives 8% of the conductivity. In grains of 100 nm, whose walls scatter every phonon, it is 1.11 W/(m K), or 95% as much. That includes 0.49 W/(m K) of tunnelling, which was calculated again with the walls' scattering added to the modes' widths. Of the heat in those grains, tunnelling aside, half is carried below 60 cm⁻¹ and nine tenths below 574, and the lowest three branches carry 65%. With tunnelling, the conductivity within such a grain is 1.54 W/(m K) along a, 0.75 along b and 1.29 along c. Tunnelling isn't calculated again for the mean values without four-phonon scattering and with one isotope of each element, but is held at 0.49 W/(m K).", "By the fitted force constants, the lowest optical mode at Γ is 113 cm⁻¹, with 77% of its kinetic energy on O (65% on O3 and 12% on O1), 12% on Bi and 11% on B; and the lowest mode of the waves that double the cell, at q = (1/2, 1/2, 0), is 24 cm⁻¹, with 63% of its kinetic energy on Bi and 25% on O (12% on O2). Under 40 cm⁻¹ the fit can be off by tens of cm⁻¹, and can hide a weak instability. A mode can be low because its atoms are heavy, so these shares needn't show which atom is held most loosely.", "At 600 K its phonons are strongly damped. Heat then also shifts their frequencies, which is left out, and can change the value by a third or more. The widths and the four-phonon share may be too high, and the conductivity too low, since the crystal has stiff bonds, with phonons up to 1484 cm⁻¹, and where such bonds swing, as in a molecular ion, this method can overstate four-phonon scattering.", "A separate calculation of its harmonic spectrum, by frozen waves, found no imaginary mode at its own wavevectors.", "The remaining notes are on the crystal's structure and ground state.", "Without spin–orbit coupling, a wide gap in r²SCAN of an oxide of Bi is typically within about 10% of the measured edge of absorption."]}, "run_times": {"this_property": ["Drawing of randomly displaced supercells: 2 s on 4 vCPUs (Intel Xeon).", "r²SCAN single point, 146 runs: from 4 s (30 atoms, 6 k-points) to 51 s (50 atoms, 6 k-points) on 4 vCPUs, summing to 35 min.", "r²SCAN DFPT permittivity and Born charges with their ground state (10 atoms, 75 k-points, further k-points of its own for the field's response): 5 s on 16 vCPUs (AMD EPYC).", "phono3py and FourPhonon, phonon Boltzmann transport with three-phonon scattering and randomly sampled four-phonon processes, after a fit of force constants to given forces (10 atoms, 882 three-phonon q-points): 6.3 min on 16 vCPUs (AMD EPYC).", "Together these used 4.0 vCPU-hours."]}}